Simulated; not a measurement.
{"formula": "Pd8In2Se", "space_group": "P4/mmm", "property": "relaxed structure and formation energy", "method": {"name": "r²SCAN", "program": "dft", "known_error": "On alloys and other crystals with few anions or none in our tests, it missed measured formation enthalpies by 0.05 eV per atom and volumes by 1.5% on average. Its competing phases and elements may have used one too. Put on one zero, their energies agreed within 0.13 meV per atom in nine of ten, but about one magnetic run in fifty ended in another state."}, "notes": ["A learned potential took the relaxation's first steps, and DFT finished it. No distortion of lower symmetry was looked for, except any that an order of spins or orbitals brings, so the crystal may be unstable against one.", "The hull is built from a list of measured and predicted phases of these elements, in the same method. Most of those were relaxed by a learned potential and then loosely by DFT, which in a few left the potential's cell as it was.", "In our tests the cohesive energies of 22 transition metals missed by 0.4 eV per atom on average, and a compound carries its elements' errors in proportion.", "The states at the Fermi level are averaged over about 0.1 eV.", "A label such as Pd1 counts that element's sites, in the structure's order.", "Our list of phases has no other structure of this formula, so none was compared."], "structure": {"cell": {"a": 4.031, "c": 11.032}, "sites": [["Pd", "2e", 0, 0.5, 0.5], ["Pd", "2g", 0, 0, 0.3204], ["Pd", "4i", 0, 0.5, 0.1414], ["In", "2h", 0.5, 0.5, 0.3232], ["Se", "1a", 0, 0, 0]], "relaxed_in": "r²SCAN", "before_relaxation": {"source": "a calculated one from the Materials Project", "space_group": "P4/mmm", "cell": {"a": 4.032, "c": 11.067}, "sites": [["Pd", "2e", 0, 0.5, 0.5], ["Pd", "2g", 0, 0, 0.3199], ["Pd", "4i", 0, 0.5, 0.1408], ["In", "2h", 0.5, 0.5, 0.3226], ["Se", "1a", 0, 0, 0]]}}, "values": {"formation_energy_eV_per_atom": -0.448, "energy_above_hull_meV_per_atom": 0, "cohesive_energy_eV_per_atom": 4.1, "band_gap_eV": 0.0, "states_at_fermi_level_per_eV_per_atom": 0.29, "unenhanced_sommerfeld_coefficient_mJ_per_K2_per_mol_of_atoms": 0.69, "density_g_per_cm3": 10.75, "volume_Å3_per_atom": 16.29, "magnetic_order": "none", "dimensions_of_bonding": 3, "is_polar": false, "nearest_neighbours_Å": {"Pd–Se": 2.55, "Pd–In": 2.8, "Pd–Pd": 2.82}, "neighbours": {"Pd1": "4 In at 2.80 Å and 8 Pd (4 at 2.83 and 4 at 2.85 Å) [cuboctahedron]", "Pd2": "8 Pd (4 at 2.82 and 4 at 2.83 Å) and 4 In at 2.85 Å [cuboctahedron]", "Pd3": "2 Se at 2.55 Å (105° apart), 7 Pd (2 at 2.82, 4 at 2.85 and 1 at 3.12 Å) and 2 In at 2.84 Å", "In": "12 Pd (4 at 2.80, 4 at 2.84 and 4 at 2.85 Å) [cuboctahedron]", "Se": "8 Pd at 2.55 Å [SePd₈ cube]"}, "shortest_distances_of_other_pairs_Å": {"In–In": 3.9}, "lowest_mixture_of_other_formulas": [{"formula": "Pd5InSe", "space_group": "P4/mmm", "share_of_atoms": 0.636, "formation_energy_eV_per_atom": -0.411, "structure_is_from": "the Materials Project"}, {"formula": "Pd3In", "space_group": "I4/mmm", "share_of_atoms": 0.364, "formation_energy_eV_per_atom": -0.503, "structure_is_from": "the Materials Project"}], "energy_above_that_mixture_meV_per_atom": -4}, "notes_on_the_results": {"notes": ["The formation energy is relative to fcc Pd (ferromagnetic in r²SCAN, unlike the real metal; the moments lower it by about 10 meV per atom), tetragonal In and trigonal Se.", "The relaxed crystal is itself among the listed phases, one from the Materials Project, and the Materials Project or the COD lists a sample in its space group.", "No lower state came from starting with parallel spins."]}, "run_times": {"relaxation_and_ground_state": ["r²SCAN single point, 5 runs (11 atoms): from 13 s (50 k-points, spin-polarised) to 22 s (486 k-points) on 4 vCPUs, summing to 82 s.", "r²SCAN relaxation (11 atoms, 200 k-points, 5 steps): 10 s on 16 vCPUs (AMD EPYC).", "r²SCAN single point with band energies (11 atoms, 256 k-points, bands at 126 k-points): 10 s on 16 vCPUs (AMD EPYC).", "Together these used 11 vCPU-minutes."]}}